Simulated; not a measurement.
{"formula": "Na3H5Se4O16", "space_group": "P-1", "property": "Seebeck coefficient against doping and temperature", "of": {"carriers": "holes"}, "method": {"name": "Boltzmann equation at a constant relaxation time, on HSE06's bands with spin–orbit coupling, as our own script fitted them to its levels and r²SCAN's", "program": "The DFT code and BoltzTraP2 26.3.1", "known_error": "In our only tests with gaps over 1 eV in r²SCAN, on three oxides and TiCoSb, whose gaps reach 2.2 eV, it fell short of all 14 measured coefficients, typically by a third. Our checks add no k-points between the lines that a note describes, so a value can occasionally be off by several times what they show, above all where many bands cross near an edge, as in a supercell."}, "notes": ["Each mass is that of one parabolic band with as many holes and the same conductivity or Seebeck coefficient.", "The values without an axis are for grains of all orientations side by side. In so low a symmetry the axes are the conductivity's principal ones, which are found anew at each doping and temperature.", "While one sign of carrier conducts, the coefficient depends on how the relaxation time changes with energy, and not on its length. The second set of values has scattering in proportion to the density of states, which in doped crystals missed measurements by more, nearly always falling short, and sometimes had the wrong sign.", "Doping only moves the Fermi level in the static crystal's bands, which is crude at 10²¹ per cm³. Phonon drag and polarons are left out, and whether the crystal can be so doped or so heated isn't calculated.", "The remaining notes are on the crystal's structure and ground state.", "The gap in r²SCAN is typically 20 to 30% too narrow, by our tests."], "caution": "Some of these results are doubtful; see the notes after them.", "structure": {"cell": {"a": 5.839, "b": 7.257, "c": 8.929, "alpha": 105.02, "beta": 91.78, "gamma": 105.64}, "sites": [["Na", "1a", 0, 0, 0], ["Na", "2i", 0.1947, 0.3717, 0.4194], ["H", "1d", 0.5, 0, 0], ["H", "2i", 0.1469, 0.3878, 0.884], ["H", "2i", 0.4075, 0.1245, 0.6387], ["Se", "2i", 0.2073, 0.8581, 0.3418], ["Se", "2i", 0.3318, 0.6735, 0.8251], ["O", "2i", 0.0298, 0.8309, 0.188], ["O", "2i", 0.108, 0.7593, 0.8018], ["O", "2i", 0.1187, 0.6772, 0.4208], ["O", "2i", 0.2583, 0.0791, 0.4644], ["O", "2i", 0.2614, 0.5206, 0.9439], ["O", "2i", 0.4231, 0.5595, 0.6686], ["O", "2i", 0.4388, 0.1431, 0.0674], ["O", "2i", 0.4745, 0.8473, 0.2687]], "relaxed_in": "r²SCAN", "starting_structure": "a measured one from the Crystallography Open Database"}, "values": {"net_doping_per_cm3": [1e+18, 1e+19, 1e+20, 1e+21], "seebeck_coefficient_microvolt_per_K": {"300 K": [812, 614, 415, 215], "600 K": [857, 659, 460, 261], "900 K": [890, 691, 493, 294]}, "seebeck_coefficient_with_scattering_by_density_of_states_microvolt_per_K": {"300 K": [819, 621, 422, 222], "600 K": [861, 663, 464, 265], "900 K": [896, 698, 499, 301]}, "seebeck_coefficient_by_axis_microvolt_per_K": {"best conducting": {"300 K": [819, 621, 422, 222], "600 K": [858, 660, 461, 262], "900 K": [884, 686, 487, 288]}, "second": {"300 K": [819, 621, 422, 220], "600 K": [849, 650, 452, 251], "900 K": [876, 678, 479, 280]}, "third": {"300 K": [779, 580, 382, 182], "600 K": [868, 670, 471, 277], "900 K": [928, 730, 531, 335]}}, "conductivity_over_relaxation_time_1e18_per_ohm_m_s": {"300 K": [0.0012, 0.012, 0.12, 1.1], "600 K": [0.00081, 0.0081, 0.081, 0.78], "900 K": [0.00064, 0.0064, 0.064, 0.62]}, "conductivity_over_relaxation_time_by_axis_1e18_per_ohm_m_s": {"best conducting": {"300 K": [0.002, 0.02, 0.2, 1.9], "600 K": [0.0014, 0.014, 0.14, 1.4], "900 K": [0.0011, 0.011, 0.11, 1.1]}, "second": {"300 K": [0.00092, 0.0092, 0.092, 0.89], "600 K": [0.00064, 0.0064, 0.063, 0.61], "900 K": [0.00047, 0.0047, 0.047, 0.46]}, "third": {"300 K": [0.00061, 0.006, 0.06, 0.52], "600 K": [0.00038, 0.0038, 0.037, 0.35], "900 K": [0.00033, 0.0033, 0.033, 0.33]}}, "fermi_level_below_the_valence_band_top_eV": {"300 K": [-0.2, -0.14, -0.08, -0.02], "600 K": [-0.44, -0.32, -0.2, -0.08], "900 K": [-0.69, -0.51, -0.34, -0.15]}, "conductivity_mass_in_electron_masses": {"300 K": [24, 24, 24, 26], "600 K": [35, 35, 35, 36], "900 K": [44, 44, 44, 46]}, "seebeck_mass_in_electron_masses": {"300 K": [12, 12, 12, 11], "600 K": [8.4, 8.4, 8.3, 8.0], "900 K": [7.2, 7.2, 7.2, 7.0]}, "highest_power_factor_over_relaxation_time_1e10_W_per_m_K2_s": {"300 K": 5.1, "600 K": 5.3, "900 K": 5.4}, "doping_at_that_power_factor_per_cm3": {"300 K": 1e+21, "600 K": 1e+21, "900 K": 1e+21}, "seebeck_coefficient_at_that_power_factor_microvolt_per_K": {"300 K": 215, "600 K": 261, "900 K": 294}, "gap_of_these_bands_eV": 5.89}, "ground_state": {"method": "r²SCAN", "program": "dft", "energy_above_hull_meV_per_atom": 1, "magnetic_order": "none"}, "notes_on_the_results": {"notes": ["The holes are so heavy that they may hop rather than move in bands, which the calculation assumes.", "The bands are r²SCAN's, corrected by a fit to HSE06's own levels at 37 k-points. Near the edges the fit misses a point that is left out of it by about 4 meV, on average.", "The bands have a gap of 5.89 eV, against a gap of 4.55 eV in r²SCAN with spin–orbit coupling.", "Within 0.3 eV of their top, the valence bands have maxima at Γ (one valley), at the zone-boundary point k = (0.5, −0.5, 0) (one valley, 0.03 eV lower), at a point near k = (−0.18, 0.43, 0.29) (2 valleys, 0.09 eV lower), at the zone-boundary point k = (0, 0.5, −0.5) (one valley, 0.13 eV lower) and further off at other points. Here k is in the reciprocal axes of the conventional cell. Valleys with a barrier of under 15 meV between them count as one. Where two bands cross, the interpolation can make the crossing look like a valley.", "The sums count the calculated bands' states within 1.2 eV of the band edges, with BoltzTraP2's limit on the Fermi function's argument (fd._FD_XMAX) set to 60. For the second set, our script finds the mean squared velocity at each energy in bins of 0.005 meV, on up to eight randomly shifted k-meshes.", "BoltzTraP2 interpolated the bands from 946 k-points that symmetry leaves distinct, and misses further points near the edges by about 1 meV. The crystal's lattice planes lie up to 8.6 Å apart, so each k-point near a band edge was put on a line of 16 across the zone, at right angles to those planes. As a check, the sums were repeated with lines of half as many, and with a Fourier series that is smoother from one line to the next, each time with other random shifts. That changes the given tables of Seebeck coefficients and conductivities by 2% or less, with a coefficient's size taken as at least 86 μV/K and at most 500.", "The highest power factor is sought among the dopings of 10¹⁷ to 10²¹ per cm³ that give the coefficient the carriers' own sign, and leave the Fermi level within 0.5 eV of the gap. At 300, 600 and 900 K it is still rising at one of those limits."]}, "run_times": {"this_property": ["r²SCAN+SOC single point with band energies, 6 runs (28 atoms, 36 k-points): from 20 s (bands at 7 k-points) to 47 s (bands at 62 k-points) on 16 vCPUs (AMD EPYC), summing to 3.0 min.", "Gaussian-process model of a hybrid's correction to the bands, 3 runs: 2 s each on 4 vCPUs (AMD EPYC), summing to 6 s.", "HSE06+SOC single point with band energies, 3 runs (28 atoms, 12 k-points, light settings): from 64 s (bands at 9 k-points) to 2.3 min (bands at 12 k-points) on 32 vCPUs, summing to 5.5 min.", "r²SCAN+SOC single point with band energies, 10 runs (28 atoms, 36 k-points): from 55 s (bands at 83 k-points) to 4.8 min (bands at 82 k-points) on 16 vCPUs (Intel Xeon), summing to 25 min.", "BoltzTraP2, band interpolation and Boltzmann transport, 3 runs (28 atoms, 20 bands): from 34 s (946 irreducible k-points) to 49 s (474 irreducible k-points) on 4 vCPUs (AMD EPYC), summing to 2.1 min.", "BoltzTraP2, band interpolation and search for valleys (28 atoms, 20 bands, 131 irreducible k-points): 4 s on 4 vCPUs (AMD EPYC).", "Together these used 11 vCPU-hours."]}}